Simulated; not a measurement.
{"formula": "Pd16S7", "space_group": "I-43m", "property": "surface energy and work function", "of": {"face": "(1 1 1)", "terminations": ["Pd, with 3 Pd at 0.19 Å, 3 S at 0.79 Å and 9 Pd at 1.21 Å beneath it as cut", "S, with 3 Pd at 1.43 Å beneath it as cut"]}, "method": {"name": "r²SCAN on a slab", "program": "dft", "known_error": "In our r²SCAN tests, work functions were 0.2 eV too low on average and up to 0.7 (37 faces of 16 crystals), and five elements' mean surface energies within 21% of measurement; compounds' are untested."}, "notes": ["The surface stress is rough: in our test on one face of a metal, it went from 0.8 to 1.9 N/m with the mesh and the thickness.", "The cut isn't flat, but goes round some atoms.", "The cut breaks 15.0 Pd–Pd (2.79 to 2.95 Å) and 10.7 Pd–S (2.27 to 2.50 Å) bonds per nm², for the two new faces together.", "The slab's two sides differ, so its energy and stress are their means, and any pair of numbers is in the order of the terminations.", "The slab is bare and stoichiometric. A learned potential (PET-OMat) chose its cut and starting positions, from which r²SCAN relaxed it, with its middle held. A reconstruction may have been missed, and no other thickness was tried."], "values": {"mean_surface_energy_J_per_m2": 1.08, "work_function_eV": [5.09, 5.43], "mean_tensile_surface_stress_averaged_over_directions_N_per_m": 0.5, "outer_atoms_move_out_from_slab_middle_A": [{"Pd": -0.28}, {"S": -0.18}]}, "structure": {"cell": {"a": 8.986}, "sites": [["Pd", "8c", 0.1159, 0.1159, 0.1159], ["Pd", "24g", 0.1692, 0.1692, 0.4175], ["S", "6b", 0, 0.5, 0.5], ["S", "8c", 0.3438, 0.3438, 0.3438]], "relaxed_in": "r²SCAN", "starting_structure": "a measured one from the Crystallography Open Database", "slab": {"atoms": 92, "thickness_A": 10.4, "surface_cell": {"a": 12.71, "b": 12.71, "gamma": 60.0}}}, "ground_state": {"method": "r²SCAN", "program": "dft", "energy_above_hull_meV_per_atom": 0, "magnetic_order": "none"}, "notes_on_the_results": {"notes": ["Another cut of this face gives 1.07 J/m², as the mean of its two sides."]}, "run_times": {"this_property": ["The learned potential PET-OMat, first guess at the structure, which DFT may not use (23 atoms): 7 s on 4 vCPUs (AMD EPYC).", "The learned potential PET-OMat, screening and relaxations of candidate slabs, 4 runs: from 1.7 min (at most 112 atoms, 1 face) to 5.2 min (at most 112 atoms, 5 faces) on 16 vCPUs (AMD EPYC), summing to 13 min.", "r²SCAN relaxation in a fixed cell, 7 runs (cell with vacuum): from 63 s (46 atoms, 25 k-points, 5 steps) to 4.8 min (69 atoms, 25 k-points, 8 steps) on 16 vCPUs (AMD EPYC), summing to 20 min.", "r²SCAN single point, 11 runs: from 58 s (23 atoms, 625 k-points) to 3.9 min (46 atoms, 385 k-points) on 16 vCPUs (AMD EPYC), summing to 26 min.", "Together these used 16 vCPU-hours.", "These runs were for 7 cuts of its faces together."]}}